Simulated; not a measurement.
{"formula": "CaMgAu", "space_group": "Pnma", "property": "surface energy and work function", "of": {"face": "(0 0 1)", "termination": "Ca, with Au at 0.42 Å beneath it as cut"}, "method": {"name": "r²SCAN on a slab", "program": "dft", "known_error": "In our r²SCAN tests, work functions were 0.2 eV too low on average and up to 0.7 (37 faces of 16 crystals), and five elements' mean surface energies within 21% of measurement; compounds' are untested."}, "notes": ["The surface stress is rough: in our test on one face of a metal, it went from 0.8 to 1.9 N/m with the mesh and the thickness.", "The cut breaks 18.5 Ca–Mg (3.42 to 3.44 Å), 12.3 Ca–Au (3.16 Å) and 6.2 Mg–Au (2.87 Å) bonds per nm², for the two new faces together.", "The slab is bare and stoichiometric. A learned potential (PET-OMat) chose its cut and starting positions, from which r²SCAN relaxed it. A reconstruction may have been missed, and no other thickness was tried.", "The values leave out spin–orbit coupling."], "structure": {"cell": {"a": 7.419, "b": 4.383, "c": 8.677}, "sites": [["Ca", "4c", 0.0347, 0.25, 0.1748], ["Mg", "4c", 0.1374, 0.25, 0.5613], ["Au", "4c", 0.2662, 0.25, 0.8737]], "relaxed_in": "r²SCAN", "starting_structure": "a calculated one from the Materials Cloud three-dimensional crystals database, as copied in the data set Massive Atomic Diversity", "slab": {"atoms": 24, "thickness_A": 17.4, "surface_cell": {"a": 4.38, "b": 7.42, "gamma": 90.0}}}, "values": {"surface_energy_J_per_m2": 0.85, "work_function_eV": 2.82, "tensile_surface_stress_averaged_over_directions_N_per_m": 0.1, "outer_atoms_move_out_from_slab_middle_A": {"Ca": -0.04}}, "ground_state": {"method": "r²SCAN", "program": "dft", "energy_above_hull_meV_per_atom": 0, "magnetic_order": "none"}, "run_times": {"this_property": ["The learned potential PET-OMat, first guess at the structure, which DFT may not use (12 atoms): 9 s on 4 vCPUs (Intel Xeon).", "The learned potential PET-OMat, screening and relaxations of candidate slabs, 3 runs (at most 112 atoms): from 35 s (1 face) to 3.3 min (13 faces) on 16 vCPUs (AMD EPYC), summing to 4.7 min.", "r²SCAN relaxation in a fixed cell, 3 runs (24 atoms, cell with vacuum, 4 steps): from 29 s to 57 s (both of those: 45 k-points) on 16 vCPUs (AMD EPYC), summing to 2.0 min.", "r²SCAN single point, 6 runs: from 28 s (12 atoms, 780 k-points) to 74 s (24 atoms, 104 k-points, cell with vacuum) on 16 vCPUs (AMD EPYC), summing to 3.7 min.", "Together these used 2.8 vCPU-hours.", "These runs were for 3 cuts of its faces together."]}}